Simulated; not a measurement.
{"material": "amorphous SiO₂/largely crystalline HfO₂ with an oxide layer of 50% Ce and 50% W", "family": "dipole layers between amorphous silica and largely crystalline hafnia", "design": {"dopant": "Ce", "codopant": "W", "share": 50}, "added_cations_1e14_per_cm2": {"Ce": 3.63, "W": 3.63}, "method": "Learned potentials made this structure. NEP89 quenched the two films, and PET-MAD relaxed them, and then, with every mass set to 25 u, melted the middle of the stack at 5000 K, held it at 3200 K for 4.5 ps, cooled it to 1400 K in 9 ps and then to 100 K, and relaxed it. r²SCAN at 500 eV (PAW, Γ point, dipole correction) then relaxed it for up to 12 steps, towards 0.12 eV/Å. Atoms tagged 0 stayed where the potentials put them, and those tagged 2 moved as one body. The undoped stacks' and crystalline oxides' values were calculated beforehand in the DFT code, with the same PAW files. A threshold shift is the vacuum step of a blank, which is the same stack with a layer of HfO₂, less this stack's.", "check_against_measurements": "This method missed its check: for six elements, differences between mean shifts were 0.32 V off, where 0.25 was allowed and predicting no change gives 0.44. That supports a large change's direction, and not its size. The other quantities are unchecked. No measured shift was compared for Ce. No measured shift was compared for W.", "limits": "There is no silicon channel, gate metal or fixed charge, and the layer was put at the interface by hand. The potentials have no explicit long-range electrostatics. PET-MAD's energies favour large dipoles more than r²SCAN's do, so it probably exaggerates differences between layers. The slab's free faces can set its gap. The melt's height is fixed by an assumed volume for each oxide, which the added thickness mostly repeats.", "note": "This is one small glass. Its step scatters from glass to glass by 0.6 to 1.2 V, depending on the layer, so only the mean of many is a prediction. A state's shares are as the DFT code divides it among the atoms, and another division would give other shares.", "zero_of_the_shifts": "The blank only adds HfO₂ to HfO₂, which should shift nothing, yet its vacuum step lies 0.26 ± 0.05 V from that of the stack with no layer, for an unknown cause. So the zero of these shifts is unsure by about that much, and those from the blank were mostly more negative than the measured ones.", "threshold_shift_of_all_cells_V": {"mean": -0.465, "standard_error": 0.059, "cells": 124, "mean_from_the_stack_with_no_layer": -0.196}, "r2SCAN": {"vacuum_step_hafnia_less_silica_eV": -0.766, "slab_gap_eV": 1.144, "highest_filled_state_shares": {"Si": 0.0, "O": 0.95, "Hf": 0.05, "Ce": 0.0, "W": 0.0}, "lowest_empty_state_shares": {"Si": 0.0, "O": 0.04, "Hf": 0.0, "Ce": 0.95, "W": 0.0}, "threshold_shift_V": -0.76, "largest_force_left_eV_per_angstrom": 0.107, "dopants": {"Ce": {"effective_coordination_number": 4.71, "oxygen_bond_angstrom": 2.209, "share_of_its_oxygens_on_Si": 0.22, "share_of_its_oxygens_on_Hf": 0.33}, "W": {"effective_coordination_number": 4.61, "oxygen_bond_angstrom": 1.841, "share_of_its_oxygens_on_Si": 0.0, "share_of_its_oxygens_on_Hf": 0.44}}, "Si_O_Si_bridges": 46, "oxygens_on_one_Si": 4, "O_O_bonds": 0}, "structure_from_the_learned_potentials": {"cell_angstrom": [10.5, 10.5, 30.0], "elements": "Si Si O O Si O Si O Si Si O O O O O O Si O O Si O O Si O O O O O Si O O O O Si O O Si Si O O Si O Si Si O O Si Si O O O O O O Si O O O O O O O Si O O Si O Si Si O O Si O O O Hf Hf O Hf Hf O Hf Hf O O O O O O Hf O O O O O O O O O Hf Hf O O O Hf Hf O O O Hf O O O O Hf O Hf O O Hf Hf O Hf Hf Hf Hf O O O O O Hf O Hf O O O O O Hf O O O Hf Ce O W O Ce O O O O O O W W O O O O O Ce O O W O O O O O Ce", "tags": "1010111100011110001000011011000000011001111000111010100111000110000100011122122211121221221112212221211211121222212111221211212111222211212111221111111111111111111111111111", "positions_angstrom": [[10.488, 5.152, 10.838], [3.743, 7.962, 6.076], [10.103, 7.492, 13.264], [6.683, 7.696, 7.971], [9.114, 6.092, 13.377], [1.256, 7.92, 9.292], [5.87, 9.569, 11.933], [2.7, 5.612, 9.124], [7.82, 4.75, 7.129], [2.595, 2.684, 7.406], [5.491, 1.182, 6.242], [2.385, 1.037, 12.325], [5.713, 5.239, 12.447], [4.818, 0.094, 12.625], [5.843, 9.805, 10.316], [7.615, 5.301, 8.648], [2.109, 6.927, 8.386], [10.08, 1.79, 8.242], [6.445, 6.71, 10.412], [6.416, 6.373, 8.856], [4.412, 10.348, 8.204], [3.906, 3.559, 7.725], [4.159, 0.345, 6.668], [7.397, 9.866, 12.347], [5.469, 8.016, 12.346], [9.396, 4.462, 6.966], [4.462, 2.772, 12.49], [4.208, 1.3, 10.394], [6.806, 7.455, 6.359], [1.114, 6.364, 7.254], [6.284, 1.548, 8.739], [2.072, 2.208, 8.842], [2.573, 7.153, 5.224], [4.028, 4.717, 8.846], [5.128, 5.672, 8.193], [0.328, 3.636, 10.281], [10.143, 7.592, 9.321], [6.64, 1.864, 7.173], [7.368, 5.939, 6.104], [1.039, 6.316, 11.453], [1.01, 0.246, 11.965], [9.493, 5.051, 12.145], [0.434, 7.795, 11.853], [9.496, 8.738, 6.431], [3.752, 9.564, 5.776], [1.523, 3.654, 6.732], [3.942, 1.31, 11.997], [0.581, 2.169, 9.504], [4.511, 4.202, 10.293], [0.493, 5.216, 5.036], [7.725, 6.819, 12.865], [6.892, 3.44, 6.896], [3.537, 3.471, 17.132], [9.544, 8.254, 7.992], [1.056, 6.641, 5.662], [9.955, 5.977, 9.519], [9.736, 8.207, 10.769], [0.511, 0.94, 10.559], [3.296, 7.754, 7.64], [2.926, 1.389, 6.515], [8.011, 1.134, 6.776], [1.379, 9.11, 11.923], [4.433, 4.294, 11.908], [10.473, 7.84, 5.479], [5.292, 7.533, 5.744], [9.605, 1.288, 6.748], [10.063, 10.273, 6.366], [5.224, 0.507, 9.426], [0.107, 3.94, 6.028], [7.954, 8.522, 5.889], [10.096, 2.412, 5.64], [6.363, 6.678, 12.017], [5.765, 2.36, 21.016], [0.081, 3.31, 15.991], [1.878, 4.012, 23.147], [8.598, 0.511, 24.529], [7.1, 2.05, 19.35], [4.596, 7.517, 22.953], [3.351, 0.514, 24.538], [6.012, 2.263, 23.428], [7.01, 8.853, 17.416], [1.762, 9.212, 19.613], [1.84, 2.064, 19.722], [9.848, 4.016, 22.943], [2.459, 7.436, 15.203], [9.847, 0.514, 22.946], [4.647, 2.267, 24.905], [5.764, 9.256, 21.297], [4.597, 0.517, 22.951], [0.764, 5.764, 23.428], [1.389, 6.138, 17.431], [8.189, 7.41, 19.285], [7.742, 4.027, 19.523], [9.846, 7.515, 22.944], [1.877, 7.516, 23.148], [5.81, 0.379, 19.296], [9.895, 2.266, 24.903], [7.455, 9.264, 24.952], [7.454, 5.759, 24.958], [6.996, 9.159, 19.526], [6.012, 9.264, 23.43], [3.098, 5.841, 21.087], [5.041, 4.725, 19.116], [2.204, 2.264, 24.964], [9.517, 7.481, 20.868], [9.584, 0.434, 20.843], [4.206, 8.933, 16.685], [2.205, 9.264, 24.963], [0.508, 9.333, 21.326], [3.349, 7.514, 24.54], [7.126, 0.513, 23.137], [4.597, 4.021, 22.953], [1.877, 0.514, 23.15], [2.984, 0.437, 19.347], [0.764, 2.263, 23.432], [8.486, 2.142, 20.917], [6.874, 5.862, 19.626], [3.226, 9.183, 21.054], [9.896, 9.26, 24.903], [8.6, 7.51, 24.53], [9.391, 4.06, 20.822], [7.453, 2.261, 24.952], [4.446, 0.473, 20.797], [4.31, 7.484, 20.843], [0.763, 9.263, 23.432], [1.56, 5.787, 19.6], [7.127, 4.014, 23.138], [5.676, 5.749, 21.328], [9.411, 10.229, 15.742], [3.297, 2.2, 21.156], [7.123, 7.512, 23.145], [3.349, 4.013, 24.539], [9.896, 5.761, 24.9], [8.6, 4.011, 24.528], [8.432, 9.256, 21.034], [2.496, 3.965, 19.559], [4.646, 5.764, 24.915], [1.674, 8.946, 17.493], [2.204, 5.764, 24.959], [4.171, 4.072, 20.856], [1.356, 2.195, 17.744], [0.41, 5.689, 21.307], [4.648, 9.266, 24.909], [6.01, 5.761, 23.436], [9.945, 1.039, 17.266], [6.531, 9.97, 14.947], [2.585, 7.436, 16.998], [3.252, 5.119, 12.59], [3.958, 5.909, 14.495], [5.329, 4.392, 15.388], [8.362, 5.784, 21.171], [2.344, 4.54, 15.066], [10.3, 0.324, 13.022], [5.652, 7.563, 19.368], [10.331, 4.559, 19.053], [1.989, 3.097, 16.107], [5.278, 4.296, 17.2], [0.47, 2.286, 21.208], [6.891, 5.34, 17.442], [0.419, 0.389, 19.298], [2.956, 7.447, 19.114], [8.578, 2.583, 17.563], [9.185, 4.637, 17.0], [9.073, 5.55, 14.873], [2.313, 1.732, 15.143], [5.869, 8.753, 16.059], [0.439, 7.57, 19.506], [4.052, 6.164, 16.868], [8.346, 0.367, 19.033], [5.889, 7.247, 15.118], [6.009, 2.738, 17.643], [8.74, 9.637, 13.905]]}, "structure_after_r2SCAN": {"cell_angstrom": [10.5, 10.5, 30.0], "elements": "Si Si O O Si O Si O Si Si O O O O O O Si O O Si O O Si O O O O O Si O O O O Si O O Si Si O O Si O Si Si O O Si Si O O O O O O Si O O O O O O O Si O O Si O Si Si O O Si O O O Hf Hf O Hf Hf O Hf Hf O O O O O O Hf O O O O O O O O O Hf Hf O O O Hf Hf O O O Hf O O O O Hf O Hf O O Hf Hf O Hf Hf Hf Hf O O O O O Hf O Hf O O O O O Hf O O O Hf Ce O W O Ce O O O O O O W W O O O O O Ce O O W O O O O O Ce", "tags": "1010111100011110001000011011000000011001111000111010100111000110000100011122122211121221221112212221211211121222212111221211212111222211212111221111111111111111111111111111", "positions_angstrom": [[10.478, 5.151, 10.83], [3.743, 7.962, 6.076], [10.101, 7.49, 13.257], [6.683, 7.696, 7.971], [9.094, 6.11, 13.355], [1.258, 7.925, 9.287], [5.864, 9.584, 11.91], [2.698, 5.609, 9.12], [7.82, 4.75, 7.129], [2.595, 2.684, 7.406], [5.491, 1.182, 6.242], [2.382, 1.03, 12.312], [5.699, 5.258, 12.445], [4.82, 0.106, 12.61], [5.82, 9.798, 10.297], [7.615, 5.301, 8.648], [2.109, 6.927, 8.386], [10.08, 1.79, 8.242], [6.437, 6.716, 10.41], [6.416, 6.373, 8.856], [4.412, 10.348, 8.204], [3.906, 3.559, 7.725], [4.159, 0.345, 6.668], [7.399, 9.897, 12.29], [5.464, 8.037, 12.335], [9.396, 4.462, 6.966], [4.451, 2.783, 12.49], [4.207, 1.315, 10.389], [6.806, 7.455, 6.359], [1.114, 6.364, 7.254], [6.284, 1.548, 8.739], [2.072, 2.208, 8.842], [2.573, 7.153, 5.224], [4.028, 4.717, 8.846], [5.128, 5.672, 8.193], [0.317, 3.63, 10.281], [10.145, 7.593, 9.317], [6.64, 1.864, 7.173], [7.368, 5.939, 6.104], [1.028, 6.318, 11.44], [1.012, 0.233, 11.954], [9.475, 5.061, 12.135], [0.425, 7.793, 11.846], [9.496, 8.738, 6.431], [3.752, 9.564, 5.776], [1.523, 3.654, 6.732], [3.936, 1.32, 11.99], [0.581, 2.165, 9.504], [4.517, 4.199, 10.289], [0.493, 5.216, 5.036], [7.718, 6.855, 12.838], [6.892, 3.44, 6.896], [3.409, 3.557, 17.101], [9.544, 8.254, 7.992], [1.056, 6.641, 5.662], [9.952, 5.979, 9.511], [9.732, 8.209, 10.765], [0.512, 0.929, 10.551], [3.296, 7.754, 7.64], [2.926, 1.389, 6.515], [8.011, 1.134, 6.776], [1.381, 9.1, 11.915], [4.436, 4.3, 11.901], [10.473, 7.84, 5.479], [5.292, 7.533, 5.744], [9.605, 1.288, 6.748], [10.063, 10.273, 6.366], [5.216, 0.516, 9.423], [0.107, 3.94, 6.028], [7.954, 8.522, 5.889], [10.096, 2.412, 5.64], [6.347, 6.692, 12.01], [5.66, 2.446, 20.906], [-0.018, 3.401, 15.964], [1.769, 4.075, 23.089], [8.488, 0.574, 24.471], [7.016, 2.106, 19.268], [4.487, 7.58, 22.895], [3.242, 0.576, 24.48], [5.903, 2.326, 23.37], [6.965, 8.884, 17.363], [1.68, 9.279, 19.574], [1.753, 2.135, 19.675], [9.739, 4.078, 22.884], [2.375, 7.518, 15.164], [9.738, 0.577, 22.888], [4.538, 2.33, 24.847], [5.662, 9.319, 21.228], [4.488, 0.58, 22.892], [0.655, 5.826, 23.37], [1.344, 6.212, 17.379], [8.111, 7.451, 19.234], [7.692, 4.095, 19.412], [9.737, 7.578, 22.885], [1.768, 7.578, 23.09], [5.741, 0.438, 19.236], [9.786, 2.329, 24.844], [7.346, 9.327, 24.894], [7.345, 5.822, 24.899], [6.91, 9.21, 19.481], [5.903, 9.326, 23.372], [2.996, 5.922, 21.024], [4.938, 4.791, 19.058], [2.095, 2.327, 24.906], [9.426, 7.53, 20.815], [9.486, 0.49, 20.799], [4.149, 8.987, 16.617], [2.096, 9.327, 24.905], [0.408, 9.402, 21.26], [3.24, 7.577, 24.482], [7.017, 0.576, 23.079], [4.488, 4.084, 22.895], [1.768, 0.577, 23.092], [2.902, 0.506, 19.289], [0.655, 2.326, 23.374], [8.378, 2.198, 20.84], [6.785, 5.914, 19.589], [3.13, 9.249, 21.004], [9.787, 9.323, 24.845], [8.492, 7.573, 24.471], [9.301, 4.115, 20.77], [7.344, 2.324, 24.893], [4.356, 0.544, 20.733], [4.226, 7.553, 20.79], [0.654, 9.326, 23.373], [1.487, 5.858, 19.548], [7.018, 4.077, 23.08], [5.57, 5.803, 21.266], [9.338, 10.22, 15.718], [3.192, 2.258, 21.112], [7.014, 7.574, 23.087], [3.24, 4.076, 24.481], [9.786, 5.824, 24.842], [8.491, 4.074, 24.469], [8.335, 9.313, 20.978], [2.402, 4.029, 19.512], [4.537, 5.827, 24.856], [1.576, 9.028, 17.437], [2.094, 5.827, 24.901], [4.067, 4.134, 20.809], [1.249, 2.24, 17.683], [0.306, 5.737, 21.23], [4.539, 9.329, 24.851], [5.9, 5.824, 23.378], [9.879, 1.025, 17.246], [6.508, 9.988, 14.873], [2.513, 7.53, 16.957], [3.239, 5.133, 12.55], [3.87, 5.968, 14.458], [5.216, 4.427, 15.331], [8.259, 5.83, 21.12], [2.22, 4.642, 15.022], [10.295, 0.296, 13.009], [5.578, 7.618, 19.315], [10.243, 4.619, 18.971], [1.887, 3.186, 16.055], [5.166, 4.377, 17.152], [0.362, 2.358, 21.141], [6.782, 5.408, 17.381], [0.339, 0.455, 19.249], [2.893, 7.53, 19.04], [8.495, 2.597, 17.497], [9.045, 4.648, 17.004], [9.012, 5.594, 14.856], [2.237, 1.834, 15.08], [5.819, 8.799, 16.013], [0.367, 7.632, 19.462], [3.98, 6.218, 16.799], [8.278, 0.418, 18.958], [5.866, 7.281, 15.103], [5.905, 2.815, 17.568], [8.702, 9.642, 13.866]]}, "run_times": ["melt and quench of 2 cells with the learned potential PET-MAD, 64 runs (172 atoms): 3,196 to 5,453 s each on 4 vCPUs (AMD EPYC).", "r²SCAN relaxation, 128 runs (172 atoms): 432 to 8,788 s each on 16 vCPUs (AMD EPYC, Intel Xeon).", "HSE06 single point, 4 runs (172 atoms): 599 to 1,943 s each on 16 vCPUs (AMD EPYC, Intel Xeon)."]}